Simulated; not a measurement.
{"formula": "Gd3YAu4", "space_group": "Pmm2", "property": "Mössbauer parameters", "of": {"nucleus": "197Au"}, "method": {"name": "r²SCAN", "program": "dft", "known_error": "Those of linear gold(I) were 11 to 38% too small, and those of square-planar gold(III) up to 1.9 mm/s off, most of all where the measured one is near zero. These runs use the DFT code's usual PAW data, as the ground state did."}, "notes": ["The hyperfine field rests on the calculated magnetic order, leaves out its orbital and dipolar parts, which can be as large, and isn't given as a value. It has hardly been tested at this nucleus, and may be several times off.", "Spin–orbit coupling is left out, which can move the gradients at and beside Gd and Au. In our tests it moved some heavy elements' by next to nothing, and Bi's in Bi₂Se₃ by over half.", "The gradients are those of the magnetic state, whose order, uneven filling of the orbitals or slight distortion can give a site a gradient or an asymmetry that the structure's symmetry forbids.", "The line was fitted to shifts from −1.47 to +2.45 mm/s, so one outside that range may be further off.", "The remaining notes are on the crystal's structure and ground state.", "r²SCAN can choose the wrong magnetic order in a metal."], "caution": "The crystal's structure or ground state is in some doubt; see the notes after the results.", "structure": {"cell": {"a": 3.782, "b": 4.652, "c": 11.057}, "sites": [["Gd", "1a", 0, 0, 0], ["Gd", "1b", 0, 0.5, 0.2775], ["Gd", "1c", 0.5, 0, 0.5027], ["Y", "1d", 0.5, 0.5, 0.7767], ["Au", "1a", 0, 0, 0.7275], ["Au", "1b", 0, 0.5, 0.5532], ["Au", "1c", 0.5, 0, 0.2265], ["Au", "1d", 0.5, 0.5, 0.0504]], "relaxed_in": "r²SCAN", "starting_structure": "a guess, made by putting other elements into another crystal's structure, and relaxing or resizing it with learned potentials"}, "values": {"sites": {"Au1": {"isomer_shift_mm_per_s": null, "quadrupole_splitting_mm_per_s": 2.02, "Vzz_1e21_V_per_m2": 18.6, "asymmetry": 0.4, "Vzz_axis": "along a", "contact_hyperfine_field_T": null}, "Au2": {"isomer_shift_mm_per_s": null, "quadrupole_splitting_mm_per_s": 2.16, "Vzz_1e21_V_per_m2": 20.3, "asymmetry": 0.13, "Vzz_axis": "along a", "contact_hyperfine_field_T": null}, "Au3": {"isomer_shift_mm_per_s": null, "quadrupole_splitting_mm_per_s": 2.05, "Vzz_1e21_V_per_m2": 19.3, "asymmetry": 0.09, "Vzz_axis": "along a", "contact_hyperfine_field_T": null}, "Au4": {"isomer_shift_mm_per_s": null, "quadrupole_splitting_mm_per_s": 2.23, "Vzz_1e21_V_per_m2": 20.9, "asymmetry": 0.18, "Vzz_axis": "along a", "contact_hyperfine_field_T": null}}}, "ground_state": {"method": "r²SCAN", "program": "dft", "energy_above_hull_meV_per_atom": 1, "magnetic_order": "antiferromagnetic", "kind_of_order_is_decided_in_this_method": false}, "notes_on_the_results": {"notes": ["The parameters are for atoms at rest. Velocities are for the γ ray of 77.3 keV. The splitting has the sign of eQVzz, for the ground level's tabulated quadrupole moment Q of +547 mb (Stone, IAEA, INDC(NDS)-0833, 2021). A site's number counts its element's sites in the structure's order.", "At Au1 the isomer shift comes out as +6.65 mm/s.", "At Au1 the calculation gives a contact hyperfine field of size 20.3 T.", "At Au2 the isomer shift comes out as +6.72 mm/s.", "At Au2 the calculation gives a contact hyperfine field of size 21.9 T.", "At Au3 the isomer shift comes out as +6.78 mm/s.", "At Au3 the calculation gives a contact hyperfine field of size 20.6 T.", "At Au4 the isomer shift comes out as +6.78 mm/s.", "At Au4 the calculation gives a contact hyperfine field of size 0.3 T.", "By Löwdin's projections in the DFT code, Au2's d orbitals hold 9.56 electrons, and dxy + dx²−y² − (dxz + dyz)/2 − dz² is −0.02, with z along the axis of Vzz; Au3's d orbitals hold 9.56 electrons, and dxy + dx²−y² − (dxz + dyz)/2 − dz² is −0.02, with z along the axis of Vzz; Au4's d orbitals hold 9.56 electrons, and dxy + dx²−y² − (dxz + dyz)/2 − dz² is −0.02, with z along the axis of Vzz. These counts move charge from anions to cations, so they compare only between sites with like neighbours, and to about 0.03 electron. A positive imbalance makes Vzz more positive, but uneven p orbitals, which aren't counted, often outweigh it.", "The isomer shift is against a source in Pt, from the density at the nucleus by a straight line that is fitted to the measured shifts of 12 sites. It misses those by nearly a fifth of their range, so the shift isn't given as a value.", "The remaining notes are on the crystal's structure and ground state.", "The magnetic order is undecided, since the lowest states are too close to rank with confidence."]}, "run_times": {"this_property": ["r²SCAN single point with electric field gradients (16 atoms, 480 k-points, spin-polarised): 10 min on 60 vCPUs (Intel Xeon).", "r²SCAN single point with electric field gradients on a coarser k-mesh as a check (16 atoms, 288 k-points, spin-polarised): 19 min on 16 vCPUs (Intel Xeon).", "r²SCAN single point (16 atoms, 288 k-points, spin-polarised): 17 min on 16 vCPUs (Intel Xeon).", "Together these used 20 vCPU-hours."]}}